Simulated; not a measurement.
{"formula": "Ti6NbZn", "space_group": "P4/mmm", "property": "orbital make-up of the electronic states", "method": {"name": "r²SCAN, with Löwdin's projections of the states", "program": "our DFT code", "known_error": "In our tests on 61 crystals, our DFT code and VASP agreed within 0.05 eV on a centre and 1 point on a share nine times in ten, but another choice of orbitals often changes a share by 10 to 60% of itself, and typically moves a centre by 0.1 eV, or by 0.3 for an early metal's d and 0.7 for a metal's p."}, "notes": ["Our DFT code projects the states on free atoms' orbitals, made orthogonal by Löwdin's method, and our own script averages over energy, so counts and shares are approximate.", "A shell's centre is the mean energy of the middle 80% of its filled states, over all its element's atoms, and its marks are the means around their 10% and 90% points. Its count includes its share of the bonds, so a formally empty shell has one too.", "In our tests against measurement (in arXiv:1505.05245 and arXiv:2007.11150), r²SCAN put the d states of Zn and Cd 1.6 to 3.2 eV too high.", "Energies are from the Fermi level, and states are counted down to −17 eV. A shell may have gaps between its marks, so its centre is a mean and needn't be a level. Weight in a distant band can pull a mark far out, and the centre too.", "Densities of states are of both spins, and are converged to about 5%, except beside narrow peaks and in dips. Those at the Fermi level are averaged over about 0.1 eV, so beside a steep edge they take in its tail.", "The rest of the states lies in shells that aren't named, such as most elements' outer s, or in no orbital, as between the atoms. Most metals' empty p shells aren't projected on, so their neighbours' counts and shares take in part of that weight.", "The remaining notes are on the crystal's structure and ground state.", "r²SCAN can give a metal moments that are too large, or that the real one lacks, and can choose the wrong order."], "values": {"filled_shells": {"Ti 3d": {"electrons_per_atom": 3.0, "centre_eV": -1.22, "lower_mark_eV": -2.7, "upper_mark_eV": -0.3}, "Nb 4d": {"electrons_per_atom": 4.6, "centre_eV": -1.56, "lower_mark_eV": -2.8, "upper_mark_eV": -0.5}, "Zn 3d": {"electrons_per_atom": 9.9, "centre_eV": -7.02, "lower_mark_eV": -7.1, "upper_mark_eV": -7.0}}, "states_at_the_fermi_level_per_eV_per_atom": 1.1, "mean_states_per_eV_per_atom_in_ranges_from_the_fermi_level": {"−1.5 to 0 eV": 1.33, "−0.3 to 0 eV": 1.09, "0 to 0.3 eV": 1.25, "0 to 1.5 eV": 1.11}, "shares_at_the_fermi_level_percent": {"Ti 3d": 76, "Nb 4d": 7, "the rest": 17}, "states_at_the_fermi_level_per_eV_per_atom_of_its_element": {"Ti 3d": 1.11, "Nb 4d": 0.65, "Zn 3d": 0.016}}, "structure": {"cell": {"a": 6.241, "c": 3.488}, "sites": [["Ti", "2e", 0, 0.5, 0.5], ["Ti", "4j", 0.2508, 0.2508, 0], ["Nb", "1b", 0, 0, 0.5], ["Zn", "1d", 0.5, 0.5, 0.5]], "relaxed_in": "r²SCAN", "starting_structure": "a calculated one from the Alexandria database"}, "ground_state": {"method": "r²SCAN", "program": "our DFT code", "energy_above_hull_meV_per_atom": 49, "magnetic_order": "ferrimagnetic"}, "notes_on_the_results": {"notes": ["Within 1.5 eV of the Fermi level the density of states, per eV and atom and averaged over about 0.1 eV, is highest (1.75) at −0.80 eV. Within 1.5 eV of the Fermi level it is lowest (0.72) at the lower end of that range."]}, "run_times": {"this_property": ["Our DFT code, r²SCAN single point with density of states (8 atoms, 360 k-points, 2,299-point k-mesh for the density of states, spin-polarised): 31 s on 16 vCPUs (AMD EPYC)."]}}